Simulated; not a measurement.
{"molecule": "As(SiH3)3", "what": "The cross section and rate for the ionisation of tris(silyl)arsine by electrons, with its polarisability, in the gas", "formula": "H9AsSi3", "ligands": {"SiH3": "silyl"}, "about": "Each species is calculated as one molecule in vacuum, in its lowest form found. Molecules are chosen to fill series, and some have never been made.", "series": ["The ions of M(SiH3)3, in the gas", "The ions of AsX3, in the gas", "The ions of AsH₃₋ₙ(SiH3)ₙ, in the gas", "The ions of As(SiH3)ₙ, in the gas"], "method": {"structure": "The lowest form found of the neutral, a singlet, from starts that the learned potential OrbMol-v2 proposed. It was relaxed in ωB97X-D3(BJ), in PySCF.", "cross_section": "The binary-encounter-Bethe (BEB) model of Kim and Rudd (Phys. Rev. A 50, 3954), a formula with no fitted constant, on the binding and kinetic energies of Hartree–Fock orbitals from PySCF 2.15.1. Those are in def2-TZVP. The level with the largest share (95%) of the orbital that ωB97X-D3(BJ)'s ion lacks is moved to ωB97M-V's vertical ionisation energy, as is any that lies above that, and the others keep Hartree–Fock's energies, which are often too deep. The rates depend strongly on those levels, so they're rougher than the peak. It's the total over all the ions that a collision gives, but leaves out excitation followed by autoionisation. Orbitals of like energies are listed together. Atoms beyond Ne have that basis uncontracted, and SBKJC core potentials, after Huo and Kim (Chem. Phys. Lett. 319, 576). Ionisation from those cores is left out.", "on_G₀W₀'s_levels": "The same sum, on ωB97X-D3(BJ)'s orbitals in that basis, with their binding energies from PySCF's G₀W₀ (density-fitted, by analytic continuation), and with no level moved. Each estimates a band of the photoelectron spectrum, without spin–orbit coupling, though beyond about 20 eV a real band often breaks up into satellites. Levels that DFT puts deeper than 40 eV only keep DFT's energies, and are marked so. A level's make-up is Löwdin's, in the free atoms' orbitals.", "dipole_and_polarisability": "ωB97M-V without its VV10 term, in PySCF, with all electrons in x2c-TZVPPall and diffuse functions. The polarisability is the electronic part alone, from the dipole in small static fields."}, "checks_against_measurements": ["On 13 measured peak cross sections of main-group molecules (etchants, CO2 and halides of Si, Ga, Ge and Sn), BEB on Hartree–Fock's levels is off by a mean of 1.54 Å² (20.6%), and it misses the limits that were set beforehand (20% in values, 50% in their differences, and 85% of those with the right sign). Its mean signed error is -9.8%, and its largest is 3.71 Å². Its differences between related molecules are 38% off, and 10 of the 11 that are clearly not zero have the right sign. On those 13, BEB on G₀W₀'s levels is off by 22.7%, and misses the limits too. On 7 more (alcohols, oxides of nitrogen and C2H2), which are too few to judge, the two are off by 12.5% and 20.6%, or 16.1% and 19.5% with a rough value for SiMe4.", "The rates, and the cross sections away from the peak, aren't checked.", "On 240 measured photoelectron bands up to 20 eV, of 50 small closed-shell molecules with no metal (matched in order), G₀W₀ is off by a mean of 0.24 eV (1.6%) and at most 1.0 eV, which passes the limit of 3% that was set beforehand. On 58 measured first bands of closed shells, many with heavy atoms, G₀W₀ is off by a mean of 0.15 eV (1.3%) and at most 0.5 eV, which passes the limit of 3% that was set beforehand. Radicals' aren't checked.", "On 16 measured polarisabilities (of hydrides, halides, three metallocenes and OsO4), ωB97M-V is off by a mean of 0.31 Å³ (3.6%), which passes the limit of 6% that was set beforehand, as do its trends. It had no case like this one, so this counts as unchecked."], "vertical_ionisation_energy_eV": {"ωB97M-V": 9.27, "PBE0-D3(BJ)": 9.22, "r²SCAN-D4": 9.22, "B2GP-PLYP-D3(BJ)": 9.27, "CCSD(T)": 9.35}, "Hartree–Fock_orbitals_[binding_eV,kinetic_eV,electrons]": [[9.7, 13.6, 2, "moved to the ionisation energy"], [10.7, 14.9, 4], [13.1, 15.2, 6], [13.8, 13.6, 4], [14.2, 12.8, 2], [18.1, 10.9, 2], [19.5, 9.1, 4], [23.5, 6.9, 2]], "BEB_cross_section_Å²": {"10 eV": 0.18, "12 eV": 1.08, "15 eV": 3.44, "20 eV": 7.84, "30 eV": 13.6, "50 eV": 16.9, "70 eV": 16.8, "100 eV": 15.5, "200 eV": 11.3, "500 eV": 6.22, "1000 eV": 3.67}, "its_peak": {"eV": 58, "Å²": 17.0}, "BEB_rate_coefficient_for_Maxwellian_electrons_m³_per_s": {"kT = 2 eV": {"value": 5.8e-16, "with_the_methods'_highest_and_lowest_ionisation_energies": [5.7e-16, 5.9e-16]}, "kT = 3 eV": {"value": 4.6e-15, "with_the_methods'_highest_and_lowest_ionisation_energies": [4.5e-15, 4.6e-15]}, "kT = 5 eV": {"value": 2.8e-14, "with_the_methods'_highest_and_lowest_ionisation_energies": [2.8e-14, 2.8e-14]}, "kT = 10 eV": {"value": 1.4e-13, "with_the_methods'_highest_and_lowest_ionisation_energies": [1.4e-13, 1.4e-13]}}, "on_G₀W₀'s_levels": {"G₀W₀_levels_[binding_eV,kinetic_eV,electrons,make-up]": [[9.5, 14.0, 2, "65% As 4p"], [10.4, 15.1, 4, "42% As 4p, 32% Si 3p"], [12.5, 15.2, 6, "59% H 1s, 37% Si 3p"], [13.1, 13.5, 4, "50% H 1s, 42% Si 3p"], [13.4, 12.6, 2, "48% H 1s, 43% Si 3p"], [16.6, 10.9, 2, "37% H 1s, 22% Si 3s"], [17.9, 9.0, 4, "50% Si 3s, 39% H 1s"], [20.4, 7.0, 2, "44% As 4s, 27% Si 3s"]], "BEB_cross_section_Å²": {"10 eV": 0.121, "12 eV": 1.16, "15 eV": 4.12, "20 eV": 9.06, "30 eV": 15.2, "50 eV": 18.5, "70 eV": 18.3, "100 eV": 16.7, "200 eV": 12.1, "500 eV": 6.63, "1000 eV": 3.9}, "its_peak": {"eV": 56, "Å²": 18.6}, "BEB_rate_coefficient_for_Maxwellian_electrons_m³_per_s": {"kT = 2 eV": 6.6e-16, "kT = 3 eV": 5.2e-15, "kT = 5 eV": 3.2e-14, "kT = 10 eV": 1.5e-13}, "agreement": "Its first level, at 9.47 eV, is 2% above ωB97M-V's vertical ionisation energy without its spin–orbit shift. Its peak is 9% above that on Hartree–Fock's levels, and its rate at kT = 3 eV is 15% above theirs."}, "in_ωB97M-V": {"dipole_moment_D": 0.11, "mean_polarisability_Å³": 17.9}, "atoms_in_ωB97X-D3(BJ)_Å": "As 0.000 0.000 0.000; Si 1.626 1.337 -1.005; H 2.032 0.721 -2.295; H 2.810 1.435 -0.115; H 1.107 2.706 -1.268; Si -1.007 1.882 0.942; H -2.141 1.460 1.803; H -0.007 2.607 1.768; H -1.519 2.799 -0.111; Si -1.361 0.182 -1.886; H -2.785 0.150 -1.464; H -1.102 1.454 -2.612; H -1.096 -0.956 -2.803", "run_times": ["ωB97X-D3(BJ) relaxations of a neutral species, with its vibrations, and its single points in four functionals and with spin–orbit coupling, and its ions at that structure, its Hartree–Fock orbitals and its dipole in small fields, in PySCF (13 atoms): 917 s on 4 vCPUs (AMD EPYC).", "ωB97X-D3(BJ) single points of a neutral and its cation, with the neutral's Hartree–Fock orbitals and G0W0 levels, in PySCF (13 atoms): 70 s on 4 vCPUs (AMD EPYC)."]}